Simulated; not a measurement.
{"formula": "BaO2", "space_group": "C2/c", "property": "band gap under pressure", "method": {"name": "r²SCAN, from cells of slightly less and more volume with the shape and atoms relaxed, at 0 K", "program": "dft", "known_error": "In our tests of r²SCAN on nine mostly stiff crystals without moments, the gap's dE/d ln V was on average 1.0 eV from the measured one and its dE/dP 7 meV per GPa, though a soft crystal's error per GPa can be many times that."}, "notes": ["The remaining notes are on the crystal's structure and ground state.", "The gap in r²SCAN is typically 20 to 30% too narrow, by our tests."], "caution": "Some of these results are doubtful; see the notes after them.", "structure": {"cell": {"a": 6.978, "b": 4.308, "c": 6.764, "beta": 101.95}, "sites": [["Ba", "4e", 0, 0.1712, 0.25], ["O", "8f", 0.1882, 0.371, 0.9433]], "relaxed_in": "r²SCAN", "starting_structure": "a calculated one from the Alexandria database"}, "values": {"gap_slope_with_pressure_meV_per_GPa": 16.1, "gap_slope_with_log_volume_eV": -1.07, "least_direct_gap_slope_with_log_volume_eV": null, "hydrostatic_bulk_modulus_GPa": 66.6}, "measured": ["Measured on BaO2 (I4/mmm): bulk modulus 105 GPa."], "ground_state": {"method": "r²SCAN", "program": "dft", "energy_above_hull_meV_per_atom": 32, "band_gap_eV": 3.89, "magnetic_order": "none"}, "notes_on_the_results": {"notes": ["With 2% less and more volume (steps of 0.02 in ln V), and the shape and atoms relaxed, the pressure changes by +1.43 and −1.24 GPa, which is a bulk modulus of 66.6 GPa. Each 1% of volume changes a by 0.29%, b by 0.32% and c by 0.34%, and the angles too.", "The r²SCAN gap changes by +25 meV when squeezed and by −18 meV when stretched, so dE/d ln V is −1.07 eV and dE/dP is 16.1 meV per GPa.", "The least direct gap changes by +16 meV when squeezed and by −7 meV when stretched. Those make no single slope. The squeezed side alone gives a dE/d ln V of −0.80 eV and the stretched side −0.34, and neither counts as a result.", "The remaining notes are on the crystal's structure and ground state.", "The crystal lies 32 meV per atom above another structure of this formula, a measured one (COD 9013413) in space group I4/mmm."]}, "run_times": {"this_property": ["r²SCAN relaxation in a fixed cell, 7 runs (6 atoms, 405 k-points): from 5 s (1 step) to 10 s (5 steps) on 16 vCPUs (AMD EPYC), summing to 53 s.", "r²SCAN single point with band energies, 3 runs (6 atoms, 96 k-points): from 8 s to 10 s (both of those: bands at 88 k-points) on 4 vCPUs (AMD EPYC), summing to 27 s.", "Together these used 16 vCPU-minutes."]}}